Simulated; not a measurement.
{"formula": "BiIn2GaS6", "space_group": "P2_1/m", "property": "point defect", "of": {"defect": "Mg on Ga's site"}, "method": {"name": "HSE06 supercell at one k-point, with the atoms held where r²SCAN+rVV10 left them after a search in PBEsol, and corrected for its size", "program": "VASP 6.6.1, with our DFT code for the band gap and the permittivities, and pydefect 0.10.1 for the correction", "known_error": "Only two deep acceptors' levels were checked, which were 0.06 and 0.13 eV deeper than measured; it binds localised holes less deeply than our study in r²SCAN, by up to 2 eV in the widest gaps."}, "notes": ["Charges from +3 to −1 were calculated, in a supercell of 60 atoms whose images lie 11.2 Å apart. There, at one mean-value k-point, away from Γ, VASP relaxed 15 defect structures with PBEsol, and then, with r²SCAN+rVV10, the best at each charge that the defect held. A relaxation stops, often at its first step in the second functional, once it is predicted to gain under 4 meV more in the first or 8 meV in the second, and that gain is counted. One that runs out of steps may have up to 50 meV left. The size correction (after Kumagai and Oba) uses a static permittivity of 13 to 25 by axis.", "This Mg has no valence electron left to give once the defect's charge is −1, so at +1 the further holes are on the host's atoms. Only the nearest neighbours are listed, so longer bonds may be left out.", "In such a compound of Bi, HSE06's gap may be too wide as well as too narrow, and the levels' depths err with it.", "The remaining notes are on the crystal's structure and ground state.", "Without spin–orbit coupling, the gap in r²SCAN+rVV10 of a compound of Pb, Bi or Po can be far wider than the real one, as it is in PbTe and Bi₂Te₃.", "With spin–orbit coupling a gap in r²SCAN+rVV10 is usually too narrow, so it needn't be nearer the real one than the gap without."], "caution": "Some of these results are doubtful; see the notes after them.", "structure": {"cell": {"a": 11.186, "b": 3.8, "c": 12.283, "beta": 116.81}, "sites": [["Bi", "2e", 0.0936, 0.25, 0.388], ["In", "2e", 0.2401, 0.25, 0.7764], ["In", "2e", 0.4498, 0.25, 0.3563], ["Ga", "2e", 0.6666, 0.25, 0.9058], ["S", "2e", 0.0109, 0.25, 0.7803], ["S", "2e", 0.2381, 0.25, 0.1309], ["S", "2e", 0.4584, 0.25, 0.7336], ["S", "2e", 0.6418, 0.25, 0.0769], ["S", "2e", 0.656, 0.25, 0.5688], ["S", "2e", 0.8593, 0.25, 0.396]], "relaxed_in": "r²SCAN+rVV10", "starting_structure": "a calculated one from the Materials Project"}, "values": {"host_band_gap_eV": 2.72, "stable_charges": [1, -1], "transition_levels": [{"charges": "+1/-1", "above_valence_band_eV": 0.57, "below_conduction_band_eV": 2.15}]}, "ground_state": {"method": "r²SCAN+rVV10", "program": "our DFT code", "energy_above_hull_meV_per_atom": 0, "magnetic_order": "none"}, "notes_on_the_results": {"notes": ["VASP then ran HSE06 on four of the defect's structures and on the perfect cell, with the atoms held. Those are the states that were stable in r²SCAN or might become so, and the hybrid hasn't tested any other charge. The valence-band top is the perfect cell's highest level, moved by r²SCAN's step from its k-point to the true top, and the gap of 2.7 eV is HSE06's by our DFT code. These values leave out spin–orbit coupling, which narrows the ground state's gap by 0.31 eV.", "As the Fermi level rises through the gap, the defect's charge goes from +1 to −1. (+1/−1) lies 0.57 eV above the valence-band top and 2.15 eV below the conduction-band bottom. It takes more than one electron at once (negative U), and there the charge 0 lies 0.46 eV higher.", "Counting from the valence-band top, the study from r²SCAN+rVV10's energies, in the same gap, has (+1/−1) at 0.50 eV. Not all of that study's levels are settled.", "At a charge of −1, it has 4 S at 2.36 to 2.48 Å, where Ga had 4 S at 2.24 to 2.34 Å. At a charge of +1, it has 4 S at 2.43 to 2.47 Å, where Ga had 4 S at 2.24 to 2.34 Å, and two S have formed a bond of 2.11 Å."]}, "run_times": {"this_property": ["Our DFT code, r²SCAN single point, 2 runs (20 atoms): 8 s (24 k-points) and 22 s (84 k-points) on 4 vCPUs (AMD EPYC 9R45).", "Our DFT code, r²SCAN single point with band energies, 5 runs (20 atoms): from 17 s (24 k-points, bands at 45 k-points) to 27 s (24 k-points, bands at 57 k-points) on 4 vCPUs, summing to 1.8 min.", "Our DFT code, HSE06 single point with band energies (20 atoms, 20 k-points, bands at 5 k-points): 2.4 min on 32 vCPUs (AMD EPYC).", "Our DFT code, r²SCAN DFPT Γ-point phonons, permittivity and Born charges with their ground state (20 atoms, 40 k-points, further k-points of its own for the field's response): 2.2 min on 16 vCPUs (Intel Xeon).", "pydefect, finite-size charge corrections, 26 runs: 2 to 4 s each on 4 vCPUs, summing to 65 s.", "Its runs, timed or not, include those on the perfect crystal, and the semilocal search for the defect's structures."]}}